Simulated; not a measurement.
{"formula": "YNiSb", "space_group": "F-43m", "property": "dielectric response", "method": {"name": "r²SCAN perturbation theory, at 0 K", "program": "dft"}, "notes": ["In our tests on crystals that have gaps under 1.5 eV and no Pb or Bi, the electronic permittivity was up to 40% off.", "The indices and the reflectance, at normal incidence, hold well below the gap and above the vibrations, and the polarisability is by Clausius and Mossotti's relation.", "The listed frequencies are harmonic, at Γ and transverse, with each degenerate set given once. Stability away from Γ wasn't calculated.", "The static permittivity is for a cell that keeps its shape, so it leaves out any part from a piezoelectric strain.", "The values leave out spin–orbit coupling."], "caution": "Some of these results are doubtful; see the notes after them.", "structure": {"cell": {"a": 6.33}, "sites": [["Y", "4a", 0, 0, 0], ["Ni", "4c", 0.25, 0.25, 0.25], ["Sb", "4b", 0.5, 0.5, 0.5]], "relaxed_in": "r²SCAN", "starting_structure": "a measured one from the Crystallography Open Database"}, "values": {"static_permittivity": 19.7, "electronic_permittivity": 16.7, "ionic_permittivity": 2.99, "refractive_index": 4.08, "principal_refractive_indices": [4.084, 4.084, 4.084], "birefringence": 0.0, "reflectance_below_the_gap": 0.368, "electronic_polarisability_Å3_per_formula_unit": 12.7, "static_permittivity_tensor": [[19.7, 0, 0], [0, 19.7, 0], [0, 0, 19.7]], "electronic_permittivity_tensor": [[16.7, 0, 0], [0, 16.7, 0], [0, 0, 16.7]], "born_charges_e": [{"site": "Y", "mean": 2.1}, {"site": "Ni", "mean": -2.24}, {"site": "Sb", "mean": 0.14}], "infrared_active_frequencies_cm-1": [166, 198], "permittivity_that_each_adds": [1.03, 1.96], "other_optical_frequencies_cm-1": [], "highest_polar_longitudinal_frequency_cm-1": 210}, "ground_state": {"method": "r²SCAN", "program": "dft", "energy_above_hull_meV_per_atom": 0, "magnetic_order": "none"}, "notes_on_the_results": {"notes": ["The k-mesh may be coarse for the vibrations. It wasn't refined further, since a small error in their forces would change the static permittivity by under 4%.", "The least direct gap is only 1.30 eV in r²SCAN, whose gaps are usually too narrow, so the electronic permittivity and the figures that follow from it may be too large. In our tests r²SCAN's ε∞ was 7% above measurement in GaAs, but 29% in Cu₂O, whose band edge has d states.", "Of the 2.99 that the ions add to the mean permittivity, 1.96 comes from the vibration at 198 cm⁻¹ (kinetic energy 65% Y, 23% Ni and 13% Sb) and 1.03 from that at 166 cm⁻¹ (55% Ni and 42% Sb). The polar vibrations' mean frequency, weighted by what each adds and taken over inverse squares, is 185 cm⁻¹.", "The lowest optical vibration's kinetic energy is 55% Ni and 42% Sb, and the highest one's 65% Y, 23% Ni and 13% Sb.", "The remaining notes are on the crystal's structure and ground state.", "Without spin–orbit coupling, a narrow gap in r²SCAN of a compound of Sb, Te, Hg or Tl can be too wide as well as too narrow."], "on_the_method": {"known_error": "In our tests against measurements, in r²SCAN, electronic permittivities over 5, in transition metals' compounds, were typically 16% too high (12 crystals), and static ones under 20 in those compounds were 13% off (10, mostly measured at room temperature)."}}, "run_times": {"this_property": ["r²SCAN DFPT Γ-point phonons, permittivity and Born charges with their ground state (3 atoms, 7×7×7 k-mesh, 7×7×7 k-mesh for the density and further k-points of its own for the field's response): 22 s on 4 vCPUs (AMD EPYC)."]}}